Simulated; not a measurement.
{"formula": "Eu4Mg3H14", "space_group": "P-62m", "property": "relaxed structure and formation energy", "method": {"name": "r²SCAN", "program": "dft", "known_error": "On compounds other than oxides and halides in our tests, it missed measured formation enthalpies by 0.06 eV per atom and volumes by 1.6% on average. Its competing phases and elements may have used any of our builds. Put on one zero, their energies agreed within 0.13 meV per atom in nine of ten, but about one magnetic run in fifty ended in another state."}, "notes": ["A learned potential took the relaxation's first steps, and DFT finished it. No distortion of lower symmetry was looked for, except any that an order of spins or orbitals brings, so the crystal may be unstable against one.", "The hull is built from a list of measured and predicted phases of these elements, in the same method. Most of those were relaxed by a learned potential and then loosely by DFT, which in a few left the potential's cell as it was.", "The formation energy leaves out zero-point energy, which matters with so much hydrogen.", "A label such as Eu1 counts that element's sites, in the structure's order.", "The formation energy is relative to distorted bcc Eu (antiferromagnetic in r²SCAN), hcp Mg and H₂ molecules.", "Our list of phases has no other structure of this formula, so none was compared.", "r²SCAN can make the volume of a compound of divalent Eu 5% too small.", "r²SCAN can choose the wrong magnetic order, or give one to a crystal that really has none."], "values": {"formation_energy_eV_per_atom": -0.513, "energy_above_hull_meV_per_atom": 3, "cohesive_energy_eV_per_atom": 2.73, "band_gap_eV": 0.67, "gap_is_direct": false, "least_direct_gap_eV": 0.69, "density_g_per_cm3": 4.63, "volume_Å3_per_atom": 11.86, "magnetic_order": "ferromagnetic", "kind_of_order_is_decided_in_this_method": true, "net_moment_μB_per_formula_unit": 28.0, "dimensions_of_bonding": 3, "is_polar": false, "nearest_neighbours_Å": {"Mg–H": 1.87, "Eu–H": 2.37}, "neighbours": {"Eu1": "9 H (3 at 2.39 and 6 at 2.56 Å)", "Eu2": "9 H (3 at 2.37, 3 at 2.38 and 3 at 2.49 Å) [EuH₉ tricapped trigonal prism]", "Mg": "7 H (5 at 1.87 to 1.98 and 2 at 2.53 Å) [distorted MgH₇ pentagonal bipyramid]", "H1": "3 Mg at 1.87 Å", "H2": "4 Eu (2 at 2.38 and 2 at 2.39 Å)", "H3": "3 Mg (1 at 1.98 and 2 at 2.53 Å) and 2 Eu at 2.37 Å", "H4": "1 Mg at 1.94 Å and 3 Eu (1 at 2.49 and 2 at 2.56 Å)"}, "shortest_distances_of_other_pairs_Å": {"Mg–Mg": 3.24, "Eu–Eu": 3.33, "Eu–Mg": 3.45}, "lowest_mixture_of_other_formulas": [{"formula": "EuMgH4", "space_group": "Cmc2_1", "share_of_atoms": 0.857, "formation_energy_eV_per_atom": -0.488, "structure_is_from": "the Materials Project"}, {"formula": "EuH2", "space_group": "Pnma", "share_of_atoms": 0.143, "formation_energy_eV_per_atom": -0.683, "structure_is_from": "the Materials Project"}], "energy_above_that_mixture_meV_per_atom": 3}, "structure": {"cell": {"a": 6.406, "c": 7.007}, "sites": [["Eu", "2c", "1/3", "2/3", 0], ["Eu", "2e", 0, 0, 0.2379], ["Mg", "3g", 0.4564, 0, 0.5], ["H", "2d", "1/3", "2/3", 0.5], ["H", "3f", 0.7354, 0, 0], ["H", "3g", 0.7659, 0, 0.5], ["H", "6i", 0.3884, 0, 0.2306]], "relaxed_in": "r²SCAN", "before_relaxation": {"source": "a guess, made by putting other elements into another crystal's structure, and relaxing or resizing it with learned potentials", "space_group": "P-62m", "cell": {"a": 6.422, "c": 7.042}, "sites": [["Eu", "2c", "1/3", "2/3", 0], ["Eu", "2e", 0, 0, 0.2372], ["Mg", "3g", 0.4551, 0, 0.5], ["H", "2d", "1/3", "2/3", 0.5], ["H", "3f", 0.7347, 0, 0], ["H", "3g", 0.7647, 0, 0.5], ["H", "6i", 0.388, 0, 0.2314]]}}, "notes_on_the_results": {"notes": ["Through its 9 H, Eu1 shares faces with 3 Eu, edges with 6 Eu, and corners with 6 Mg. Through its 9 H, Eu2 shares faces with 2 Eu and 3 Mg, edges with 6 Eu, and corners with 3 Mg. Through its 7 H, Mg shares faces with 2 Eu, edges with 4 Mg, and corners with 6 Eu and 2 Mg.", "The relaxed crystal is itself among the listed phases, one built by analogy with a form of Ca₄Mg₃H₁₄.", "The band gap is indirect, from a point near k = (0.3, 0.26, 0.5) to M. Both edges of the gap belong to the majority spin. The least direct gap within one spin lies at M. r²SCAN puts europium's filled 4f states too high, so the real gap may be much wider than r²SCAN's. Here k is in the reciprocal axes of the conventional cell."]}, "run_times": {"relaxation_and_ground_state": ["The learned potential PET-OMat, first guess at the structure, which DFT may not use (21 atoms): 8 s on 4 vCPUs (AMD EPYC).", "r²SCAN single point, 6 runs (21 atoms, spin-polarised): from 26 s to 42 s (both of those: 100 k-points, light settings) on 4 vCPUs (Intel Xeon), summing to 3.5 min.", "r²SCAN single point, 16 runs (spin-polarised): from 6 s (42 atoms, 50 k-points, light settings) to 92 s (84 atoms, 48 k-points, light settings) on 16 vCPUs, summing to 6.8 min.", "r²SCAN relaxation (21 atoms, 5×5×5 k-mesh, spin-polarised, 5 steps): 15 s on 16 vCPUs (Intel Xeon).", "r²SCAN single point with band energies, 2 runs (21 atoms, 6×6×6 k-mesh, spin-polarised): 24 s (bands at 46 k-points) and 55 s (bands at 74 k-points) on 16 vCPUs (Intel Xeon).", "Together these used 2.5 vCPU-hours."]}}